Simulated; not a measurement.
{"formula": "La3GeC", "space_group": "Pmc2_1", "property": "optical response and colour of a metal", "method": {"name": "r²SCAN", "program": "dft", "known_error": "In our tests on 21 metals, its reflectance near 633 nm missed the measured one by 4 percentage points in the median, but by 19 to 28 in copper, TiN and AuAl₂, and in an earlier test by 38 in VN."}, "notes": ["The spectrum is that of independent particles, without local fields or spin–orbit coupling. The free electrons' damping isn't calculated, but taken as 0.1 eV. The transitions between bands are smeared by 0.1 eV, and their lifetimes, which would smooth peaks and dips, are left out.", "A reflectance is a flat surface's at normal incidence, and the colour is that of its mirror reflection in daylight. They and ε are means over polarisations. The film is free-standing and has that mean ε, and the sunlight is AM1.5G. The sphere is far smaller than the wavelength, and a value for a range is a mean over photon energy.", "r²SCAN misplaces the f levels of La, so the transitions from or to them are unreliable.", "The lowest plasmon is taken as the first energy at which ε₁ rises through zero with an ε₂ under 2, or under 5 if that zero is sharp. The strongest peak of energy loss can lie far higher. Over 8 eV ε₁ often grazes zero, so the plasmon can be many eV wide, and another zero could have counted. Its energy hasn't been tested against measurement."], "values": {"unscreened_plasma_energy_of_free_electrons_eV": 2.67, "least_unscreened_plasma_energy_over_polarisations_eV": 2.27, "polarisation_of_plasmon_and_onset": "along a", "lowest_plasmon_eV": 12.53, "interband_onset_eV": null, "reflectance_percent": {"450 nm": 45, "550 nm": 44, "633 nm": 45, "650 nm": 46}, "permittivity_at_633_nm": {"ε1": 6.1, "ε2": 16}, "interband_ε2": {"0.5 eV": 12, "0.75 eV": 12, "1 eV": 12, "1.25 eV": 18, "1.5 eV": 17, "2 eV": 15, "3 eV": 14, "5 eV": 7.1}, "colour_CIELAB": {"L*": 73, "a*": 0, "b*": -1, "C*": 1}, "sunlight_absorbed_by_an_opaque_piece_percent": 54, "daylight_through_a_10_nm_film_percent": 29, "width_of_hyperbolic_range_eV": 0.0, "absorption_of_a_small_sphere_in_water_um2_per_um3": {"400 to 700 nm": 14, "700 to 1350 nm": 5.1}, "mean_interband_ε2_from_800_to_2500_nm": 14}, "structure": {"cell": {"a": 5.248, "b": 7.172, "c": 7.164}, "sites": [["La", "2a", 0, 0.045, 0], ["La", "2a", 0, 0.4346, 0.39], ["La", "2b", 0.5, 0.2546, 0.7168], ["Ge", "2b", 0.5, 0.2323, 0.2148], ["C", "2a", 0, 0.2596, 0.7115]], "relaxed_in": "r²SCAN", "starting_structure": "a calculated one from the Alexandria database"}, "ground_state": {"method": "r²SCAN", "program": "dft", "energy_above_hull_meV_per_atom": 90, "magnetic_order": "none"}, "notes_on_the_results": {"notes": ["The free electrons' plasma energy is 2.67 eV (3.1 along a, 2.3 along b and 2.6 along c). The plasmon is given for light polarised along a, where the crystal conducts best. That polarisation's ε₁ first rises through zero at 0.69 eV, but with an ε₂ of 12 that is too damped to count as a plasmon. The lowest zero that is sharp, or has little loss, is the plasmon at 12.53 eV. By axis, the lowest plasmons are: none under 8 eV (a zero at 0.69 eV is too damped) along a, 7.77 eV (a zero at 0.63 eV is too damped) along b and none under 8 eV (a zero at 0.59 eV is too damped) along c.", "Up to 8 eV, the mean ε₂ of the transitions between bands has a local peak of 18 at 1.4 eV. For light polarised along a, the ε₂ of the transitions between bands is already over 1 at 0.3 eV, the lowest energy that is looked at, so no onset is given. A clear window, in which it stays under 1 just above the plasmon, is looked for only where the plasmon lies under 5 eV.", "The absorption of a small sphere of it in water has no strong, clear peak between 0.5 and 5 eV, but rises to 74 μm² per μm³ by 5 eV. The sphere's plasmon needs ε₁ near −3.5 and a small ε₂.", "From 3.19 eV to 3.59 eV, ε₁ is negative for one polarisation and positive for another, and that is the widest of several such stretches. But to count as hyperbolic it has to be larger in size than ε₂ in both, and no such range is 0.05 eV wide. Within that stretch it comes nearest at 3.35 eV, where ε is 1.5 + 12i along a, −1.9 + 15i along b and −1.8 + 15i along c."]}, "run_times": {"this_property": ["r²SCAN single point with independent-particle optics (10 atoms, 240 k-points, 120-point k-mesh for the optics, 200 bands, k·p interpolation between the k-points): 97 s on 4 vCPUs (AMD EPYC)."]}}